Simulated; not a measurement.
{"formula": "Pt2Al3", "space_group": "P-3m1", "property": "relaxed structure and ground state", "method": {"name": "optB86b-vdW", "program": "VASP 6.6.1", "in_general": "The crystal is relaxed with density functional theory in VASP, a plane-wave PAW code, using optB86b-vdW, a nonlocal van der Waals functional, with spin. DFT starts from a learned potential's guess (PET-MAD or PET-OMat) where that lies near the starting structure, and from the starting structure too where the guess goes far. A few collinear magnetic orders are tried wherever a moment survives, and the relaxation keeps the starting symmetry unless such an order lowers it. All this is at 0 K, for perfectly ordered crystals, without zero-point energy, spin–orbit coupling or a Hubbard U. VASP gives the energies, forces and stresses, and our own optimiser moves the atoms and the cell, with the stress corrected for the finite cutoff."}, "values": {"volume_Å3_per_atom": 16.09, "density_g_per_cm3": 9.72, "formation_energy_eV_per_atom": -0.989, "band_gap_eV": 0.0, "magnetic_order": "none"}, "structure": {"cell": {"a": 4.218, "c": 5.222}, "sites": [["Pt", "2d", "1/3", "2/3", 0.1676], ["Al", "1a", 0, 0, 0], ["Al", "2d", "1/3", "2/3", 0.6472]], "relaxed_in": "optB86b-vdW", "starting_structure": "a calculated one from the Materials Project", "before_relaxation": {"space_group": "P-3m1", "cell": {"a": 4.207, "c": 5.189}, "sites": [["Pt", "2d", "1/3", "2/3", 0.1661], ["Al", "1a", 0, 0, 0], ["Al", "2d", "1/3", "2/3", 0.6468]]}}, "notes_on_the_results": {"notes": ["Relaxed Pt₂Al₃: space group P-3m1, 5 atoms in the primitive cell, 16.09 Å³ per atom, 9.72 g/cm³", "Neighbours: Pt has 8 Al at 2.50 to 2.72 Å and 3 Pt at 3.00 Å. Al1 has 6 Pt at 2.59 Å and 6 Al at 3.05 Å. Al2 has 5 Pt (1 at 2.50, 3 at 2.62 and 1 at 2.72 Å) and 6 Al (3 at 2.88 and 3 at 3.05 Å).", "Formation energy: −0.989 eV per atom, from fcc Pt (space group Fm-3m) and fcc Al (space group Fm-3m).", "Magnetism: no moments. No lower state came from starting with parallel spins.", "Band gap (optB86b-vdW): none, so it is a metal. The density of states at the Fermi level, averaged over about 0.1 eV, is 0.18 per eV per atom."]}, "run_times": {"this_calculation": ["VASP, optB86b-vdW single point, 4 runs (5 atoms): from 19 s (72 k-points, spin-polarised, light settings) to 42 s (800 k-points) on 16 vCPUs, summing to 2.2 min.", "The learned potential PET-OMat, finite-difference Hessian to precondition DFT's relaxation, 2 runs (5 atoms): 11 s each on 4 vCPUs (AMD EPYC).", "VASP, optB86b-vdW relaxation, 2 runs (5 atoms, 3 steps): 66 s (288 k-points) and 2.5 min (800 k-points) on 16 vCPUs (Intel Xeon).", "VASP, optB86b-vdW single point with band energies (5 atoms, 800 k-points, bands at 208 k-points): 68 s on 16 vCPUs (AMD EPYC).", "Together these used 1.9 vCPU-hours."]}}